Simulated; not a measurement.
{"series": "Guests put into the same voids of amorphous Ta₅₀C₂₅N₂₅, in which only the guest changes", "guest": "Ru", "host": "amorphous Ta₅₀C₂₅N₂₅", "what": "One extra Ru atom, put in turn into each cell's roomiest void and the roomiest that lies 4.5 Å or more from that, and the lowest way that was found out of the place in which it comes to rest. That can be the site of a host atom, which it has pushed away. These are single hops, often uphill or with neighbours moving too, and not a path across the film.", "method": "Plane-wave PAW DFT in our DFT code, in neutral cells at the host's own lattice, with a Gaussian smearing of 0.1 eV and no vibrational terms. r²SCAN relaxed the atoms to about 0.025 eV/Å, and ran climbing-image elastic bands to 0.06, at the one k-point (¼, ¼, ¼) and without the program's default test that a top has only one unstable direction. Its energies are single points with a search for lower electronic states, on a shifted 2×2×2 mesh, with a smooth cutoff centred on 510 eV, and are extrapolated to no smearing. PBEsol and RPBE have the same structures, scaled to the host's volume in that functional, with no relaxation or search of their own, so a very low barrier can come out negative. They start from r²SCAN's state, or for a foreign guest from V to Ni afresh, with a moment on it.", "search": "The learned potential PET-MAD-S 1.6 let the guest fall, up to six times, to any lower state that it found within 2 Å or behind a barrier under 0.3 eV. It then pulled it in up to 16 directions until it rested in a well 2 Å or more away, and relaxed up to six of those paths. r²SCAN ran up to four of the lowest. From r²SCAN's start, another learned potential then made bands to up to 32 points around the guest, and r²SCAN ran up to three of the lowest. Where r²SCAN met a lower start, both searches proposed again from there, for up to six rounds in all. r²SCAN's lowest band from the last start that moves the guest 1.8 Å or more is given, with any that ends in a well preferred. In 2 of the voids a like guest's result pointed to a much lower path or site, so its path, or its whole structure with this guest in its place, was tried too, with more rounds from any lower start. ", "definitions": "The solution energy is the cell's with the guest, less the host's and that of an atom of the guest's element. Where the host relaxed to a lower state once the guest was taken out, that state is the reference (host_settled_by_eV). The barrier is the path's top over its start, and the top over the element is the sum of those two. Any settling of the glass along the path counts in its top and end. An element's reference is its crystal, relaxed in each functional: hexagonal close-packed Ru. A rate is (kT/h) exp(−barrier/kT), with that prefactor assumed, for a guest that is already at the start. It ignores the hop back, and so is no rate of diffusion. Neighbours lie within 0.45 Å of the sum of the two covalent radii. Charges and volumes are Bader's, and are null where the program warned of unstable basins at or beside the guest, and for Be, whose charges proved erratic. Moments are Hirshfeld's, and in a host that is otherwise no magnet a small one on the cell alone may be an artefact. atoms_near lists those within 3.6 Å of the guest, by their x, y and z from it in Å. band is at the one k-point, and gives each image's distance of the guest from its start in Å, and its energy in eV. Of the other bands, an unfinished one was usually stopped as too high, so its top is no saddle, and one to no well ends under 0.05 eV below its top. band's_warnings are the program's own codes. estimated_change_at_a_relaxed_volume_eV comes from the pressures and the bulk modulus, and isn't included in any value.", "lab_check": "This missed its check. It rests on three loose measurements of Cu's activation energy, with a mark of 25% on average. The last probably includes the energy of solution, and our mean top over the element is 58% under it. We found no value that we could use for amorphous Ta–N, Ta–Si–N, Ti–Si–N, W–N or a carbide. In 32 scored cases in metallic glasses the same barrier was on average 53% off, and too low in all. So these single hops' barriers and rates shouldn't be taken for those of long-range diffusion. No solution energy was checked.", "known_errors": "Sites differ, so in nitrides and carbides a case's mean solution energy has a standard error of about 0.24 eV (34% of its typical size), and its mean barrier one of 0.23 eV (18%). In other hosts those are 0.16 eV (26%) and 0.18 eV (16%). A missed path leaves a barrier too high, and a missed site leaves a solution energy too high and usually its barrier too low. A settling of the glass that no run exposed counts as binding, and leaves a solution energy too low. The later rounds of the search lowered the first round's top by over 0.1 eV in 161 of 791 voids. In 5% of hops the motion across the top is chiefly the host's, so the barrier of the guest's own step may differ. In 15 cases, a search twice as hard from another seed moved 90 solution energies by a mean of 0.24 eV (31% of their mean size): 22 down and 14 up by over 0.1 eV, and at worst by 2.0. It moved 88 barriers by a mean of 0.29 eV (22% of their mean size): 22 down and 24 up by over 0.1 eV, and at worst by 2.5. It moved those 15 cases' mean barriers by a mean of 0.16 eV (12% of their mean size). Going from the one k-point to the mesh moved 1309 barriers of voids and vacancies by a mean of 0.05 eV (5% of their mean size), and a 3×3×3 mesh then moved 16 voids' barriers by a mean of 0.02 eV (1% of their mean size). VASP's r²SCAN, on the same structures, differed from 23 barriers by a mean of 0.005 eV (0.5% of their mean size). The test of a top's order left 13 voids' barriers unchanged, 12 of them in metallic glasses. Three more, in trial cells of nitrides, gave no comparison, as the repeat found a lower start. No larger cell was tried.", "the_host": {"cells": "3 periodic cells with no surface, chosen from four or five for a low energy and no strong Bragg peak, though so small a cell can be partly ordered or demixed. Learned potentials quenched them from the melt (NEP89, under 1 GPa, at about 800 K/ps; PET-MAD-S 1.6 at about 400 K/ps), with springs to keep hot anions from pairing. The learned PET-MAD-S 1.6 annealed each briefly and kept whichever of 370 or more local disturbances, swaps of unlike atoms among them, lowered it, and r²SCAN relaxed it to about zero stress. Such a glass can still settle further, and a deposited film can be more porous, less pure or crystalline.", "atoms_in_a_cell": {"C": 28, "N": 28, "Ta": 56}, "in_r²SCAN_without_spin": {"density_g_cm3": 13.26, "one_cell's_rough_bulk_modulus_GPa": 240, "states_at_the_Fermi_level_per_eV_and_atom": 0.29, "mean_Bader_charges_e": {"C": -1.75, "N": -1.7, "Ta": 1.73}}}, "over_the_voids": {"solution_energy_eV": {"count": 6, "mean": {"r²SCAN": 0.23, "PBEsol": -0.03, "RPBE": 0.29}, "r²SCAN's_range": [-0.88, 0.89], "r²SCAN's_standard_error": 0.27, "methods'_agreement_beyond_0.05_eV": {"on_each_member's_sign": {"agree": 6, "disagree": 0}, "on_each_pair's_order": {"agree": 14, "disagree": 1}}}, "barrier_eV": {"count": 6, "mean": {"r²SCAN": 2.05, "PBEsol": 2.04, "RPBE": 1.88}, "r²SCAN's_range": [0.88], "r²SCAN's_standard_error": 0.29, "methods'_agreement_beyond_0.05_eV": {"on_each_member's_sign": {"agree": 6, "disagree": 0}, "on_each_pair's_order": {"agree": 12, "disagree": 1, "too_close_to_tell": 2}}}, "top_over_the_element_eV": {"count": 6, "mean": {"r²SCAN": 2.28, "PBEsol": 2.01, "RPBE": 2.17}, "r²SCAN's_range": [1.6, 3.02], "r²SCAN's_standard_error": 0.23, "methods'_agreement_beyond_0.05_eV": {"on_each_member's_sign": {"agree": 6, "disagree": 0}, "on_each_pair's_order": {"agree": 12, "disagree": 1, "too_close_to_tell": 2}}}}, "voids": [{"cell": 1, "solution_energy_eV": {"r²SCAN": 0.72, "PBEsol": 0.3, "RPBE": 0.78}, "barrier_eV": {"r²SCAN": 0.88, "PBEsol": 1.01, "RPBE": 0.7}, "top_over_the_element_eV": {"r²SCAN": 1.6, "PBEsol": 1.3, "RPBE": 1.48}, "end_over_start_eV": {"r²SCAN": 0.33, "PBEsol": 0.55, "RPBE": 0.3}, "log10_of_the_hop's_rate_per_s": {"100 °C": {"r²SCAN": 1.0, "PBEsol": -0.7, "RPBE": 3.4, "spread": 4.1}, "400 °C": {"r²SCAN": 6.5, "PBEsol": 5.6, "RPBE": 7.9, "spread": 2.3}}, "in_r²SCAN": {"start's_distance_from_the_void_Å": 0.3, "at_the_start": {"neighbours": {"C": {"count": 1, "shortest_Å": 2.12, "mean_Å": 2.12}, "N": {"count": 3, "shortest_Å": 2.2, "mean_Å": 2.24}, "Ta": {"count": 8, "shortest_Å": 2.66, "mean_Å": 2.82}}, "charge_e": -0.17, "volume_Å³": 15.5, "moment_μB": 0.0, "atoms_near": "C 1.24 -0.84 1.49; N -0.55 0.71 -2.01; N -0.91 -1.78 -0.91; N -1.73 1.12 1.07; Ta 0.76 -1.00 -2.35; Ta -0.57 -0.04 2.62; Ta -1.89 1.79 -0.96; Ta 0.00 -2.60 1.00; Ta -2.63 -0.79 0.60; Ta 2.74 -0.78 -0.05; Ta 1.17 2.26 -1.34; C 2.30 0.51 -1.86; Ta -0.45 2.72 1.43; N 2.08 -2.23 -1.31; C -1.65 -1.90 2.20"}, "host_atoms_displaced_over_1_Å_at_the_start": {}, "rise_in_the_cell's_pressure_on_insertion_GPa": 0.51, "estimated_change_at_a_relaxed_volume_eV": {"solution_energy": -0.01, "barrier": -0.03}, "at_the_top": {"neighbours": {"C": {"count": 3, "shortest_Å": 2.08, "mean_Å": 2.29}, "Ta": {"count": 8, "shortest_Å": 2.46, "mean_Å": 2.88}}, "charge_e": -0.4, "volume_Å³": 16.9, "moment_μB": 0.0, "atoms_near": "C 0.00 -1.80 1.03; C 0.78 -0.20 -2.08; Ta 1.60 -1.78 -0.56; C 2.16 0.32 1.37; Ta -0.20 1.72 -1.92; Ta -1.81 -0.78 1.97; Ta -1.82 1.99 0.93; Ta 0.88 -0.46 2.73; Ta 1.09 2.28 1.49; N -0.58 1.21 2.68; C -0.24 3.06 0.02; N -3.08 0.30 0.58; Ta -0.70 -1.68 -2.63; Ta 2.61 0.80 -1.82; N -1.98 0.06 -2.69; C 3.03 1.24 0.77"}, "moving_most_across_the_top": "the guest", "at_the_end": {"neighbours": {"C": {"count": 2, "shortest_Å": 1.97, "mean_Å": 2.0}, "N": {"count": 1, "shortest_Å": 2.27, "mean_Å": 2.27}, "Ta": {"count": 7, "shortest_Å": 2.55, "mean_Å": 2.85}}, "charge_e": -0.33, "volume_Å³": 16.6, "moment_μB": 0.0}, "jump_Å": 2.48, "neighbours_left_behind": 7, "other_atoms_that_moved_over_1_Å": ["Ta 1.1"], "band": [[0.0, 0.0], [0.3, 0.11], [0.6, 0.11], [1.1, 0.51], [1.6, 0.92], [2.0, 0.63], [2.1, 0.27], [2.2, 0.1], [2.3, 0.18], [2.4, 0.29], [2.5, 0.39]], "band's_warnings": ["neb_end_point"], "other_bands'_tops_eV": ["2.55 (unfinished)", "2.77 (unfinished)"], "proposed_paths_that_gave_no_band": 1, "moved_with_spin": false, "rise_in_the_cell's_pressure_from_start_to_top_GPa": 0.82}}, {"cell": 1, "doubts": ["Some of these results are doubtful; see the notes after them."], "solution_energy_eV": {"r²SCAN": 0.36, "PBEsol": 0.19, "RPBE": 0.41}, "barrier_eV": {"PBEsol": 2.49, "RPBE": 2.35}, "top_over_the_element_eV": {"r²SCAN": 3.02, "PBEsol": 2.68, "RPBE": 2.76}, "end_over_start_eV": {"r²SCAN": 1.52, "PBEsol": 1.2, "RPBE": 1.23}, "log10_of_the_hop's_rate_per_s": {"100 °C": {"r²SCAN": -22.9, "PBEsol": -20.7, "RPBE": -18.9, "spread": 4.0}, "400 °C": {"r²SCAN": -6.7, "PBEsol": -5.5, "RPBE": -4.5, "spread": 2.2}}, "host_settled_by_eV": {"r²SCAN": 1.12}, "in_r²SCAN": {"start's_distance_from_the_void_Å": 1.5, "at_the_start": {"neighbours": {"C": {"count": 2, "shortest_Å": 2.26, "mean_Å": 2.33}, "Ta": {"count": 9, "shortest_Å": 2.41, "mean_Å": 2.95}}, "charge_e": -0.69, "volume_Å³": 18.4, "moment_μB": 0.0, "atoms_near": "C -0.04 0.08 2.26; C 0.07 -2.37 0.44; Ta 2.02 -0.62 1.17; Ta -0.31 1.08 -2.36; Ta -1.31 -1.50 1.81; N -2.60 -1.11 0.26; Ta 2.11 2.06 -0.13; Ta -1.42 -2.31 -1.30; Ta -0.68 2.96 -0.20; Ta 2.44 -0.51 -1.75; N -2.26 1.97 -1.22; N -1.82 2.19 1.57; Ta -3.04 0.05 -1.34; C -1.65 -0.63 -2.93; Ta 0.98 1.85 2.75; C 2.70 -2.14 -0.41; C 0.96 2.93 -1.68; N 0.92 3.17 1.19"}, "host_atoms_displaced_over_1_Å_at_the_start": {"C": 1, "N": 2, "Ta": 2}, "rise_in_the_cell's_pressure_on_insertion_GPa": 0.79, "estimated_change_at_a_relaxed_volume_eV": {"solution_energy": 0.01, "barrier": -0.06}, "at_the_top": {"neighbours": {"C": {"count": 3, "shortest_Å": 2.18, "mean_Å": 2.44}, "Ta": {"count": 9, "shortest_Å": 2.34, "mean_Å": 3.02}}, "charge_e": -0.56, "volume_Å³": 19.0, "moment_μB": 0.0, "atoms_near": "C 1.60 0.24 1.47; Ta -1.01 -2.05 0.50; Ta 1.66 1.89 0.00; C -1.30 -0.60 2.12; C 0.57 -2.29 -1.04; Ta -0.95 0.94 -2.36; Ta 2.13 -0.90 -1.88; C 0.49 2.55 -1.81; C -2.60 1.47 -1.08; Ta -3.11 -0.34 0.77; Ta 0.97 -1.19 2.86; Ta -1.13 -1.88 -2.40; C 3.06 0.91 -1.22; Ta 0.69 1.72 2.90; Ta -1.28 3.18 -0.52; N 0.03 -2.92 2.07"}, "moving_most_across_the_top": "the guest", "at_the_end": {"neighbours": {"C": {"count": 2, "shortest_Å": 1.97, "mean_Å": 2.07}, "N": {"count": 1, "shortest_Å": 2.24, "mean_Å": 2.24}, "Ta": {"count": 7, "shortest_Å": 2.57, "mean_Å": 2.75}}, "charge_e": -0.33, "volume_Å³": 16.1, "moment_μB": 0.0}, "jump_Å": 4.76, "neighbours_left_behind": 10, "other_atoms_that_moved_over_1_Å": [], "band": [[0.0, 0.0], [1.0, 0.45], [1.0, 0.66], [1.2, 0.66], [1.5, 0.61], [1.7, 0.83], [1.9, 1.15], [3.1, 2.69], [3.8, 1.95], [4.3, 1.96], [4.8, 1.51]], "other_bands'_tops_eV": ["2.74", "3.22", "0.89 (to no well)", "3.37 (unfinished)", "4.79 (unfinished)", "5.09 (unfinished)"], "moved_with_spin": false, "rise_in_the_cell's_pressure_from_start_to_top_GPa": 1.74}, "notes_on_the_results": {"doubts": ["The host settled by 1.1 eV around this guest, so its cell is no longer quite the one that other guests met."]}}, {"cell": 2, "solution_energy_eV": {"r²SCAN": -0.15, "PBEsol": -0.46, "RPBE": -0.11}, "barrier_eV": {"r²SCAN": 2.6, "PBEsol": 2.77, "RPBE": 2.48}, "top_over_the_element_eV": {"r²SCAN": 2.45, "PBEsol": 2.32, "RPBE": 2.37}, "end_over_start_eV": {"r²SCAN": 2.35, "PBEsol": 2.59, "RPBE": 2.26}, "log10_of_the_hop's_rate_per_s": {"100 °C": {"r²SCAN": -22.2, "PBEsol": -24.6, "RPBE": -20.6, "spread": 4.0}, "400 °C": {"r²SCAN": -6.3, "PBEsol": -7.6, "RPBE": -5.4, "spread": 2.2}}, "in_r²SCAN": {"start's_distance_from_the_void_Å": 0.3, "at_the_start": {"neighbours": {"C": {"count": 3, "shortest_Å": 2.1, "mean_Å": 2.22}, "N": {"count": 1, "shortest_Å": 2.1, "mean_Å": 2.1}, "Ta": {"count": 11, "shortest_Å": 2.6, "mean_Å": 3.03}}, "charge_e": -0.15, "volume_Å³": 14.7, "moment_μB": 0.0}, "host_atoms_displaced_over_1_Å_at_the_start": {}, "rise_in_the_cell's_pressure_on_insertion_GPa": 1.06, "estimated_change_at_a_relaxed_volume_eV": {"solution_energy": 0.02, "barrier": -0.04}, "at_the_top": {"neighbours": {"C": {"count": 2, "shortest_Å": 2.0, "mean_Å": 2.16}, "Ta": {"count": 8, "shortest_Å": 2.41, "mean_Å": 2.89}}, "charge_e": -0.71, "volume_Å³": 18.0, "moment_μB": 0.0, "atoms_near": "C -0.40 -0.12 1.96; C -1.21 1.98 -0.15; Ta 2.00 -1.29 -0.33; Ta 0.07 2.03 1.52; Ta -2.33 -0.60 -0.97; Ta 0.41 1.97 -1.72; N 0.56 -2.44 -1.41; Ta -1.25 -2.02 1.78; Ta 0.33 -0.97 -2.92; N -1.97 -2.60 -0.18; C 1.87 -2.18 1.74; Ta 3.05 1.37 0.50; Ta 1.39 -0.49 3.16; N 1.41 0.86 -3.20"}, "moving_most_across_the_top": "C, 2.3 Å from the guest", "at_the_end": {"neighbours": {"C": {"count": 2, "shortest_Å": 2.08, "mean_Å": 2.09}, "N": {"count": 2, "shortest_Å": 2.19, "mean_Å": 2.31}, "Ta": {"count": 8, "shortest_Å": 2.46, "mean_Å": 2.93}}, "charge_e": -0.12, "volume_Å³": 15.4, "moment_μB": 0.0}, "jump_Å": 3.04, "neighbours_left_behind": 9, "other_atoms_that_moved_over_1_Å": ["Ta 1.7"], "band": [[0.0, 0.0], [0.1, 0.92], [0.1, 0.65], [0.9, 0.89], [1.6, 1.11], [2.1, 1.3], [2.4, 2.15], [2.9, 2.58], [3.0, 2.27], [3.0, 2.45], [3.0, 2.33]], "band's_warnings": ["neb_end_point"], "other_bands'_tops_eV": ["3.25", "3.22 (unfinished)", "3.74 (unfinished)", "3.74 (unfinished)", "3.80 (unfinished)"], "moved_with_spin": false, "rise_in_the_cell's_pressure_from_start_to_top_GPa": 1.46}}, {"cell": 2, "solution_energy_eV": {"PBEsol": 0.41, "RPBE": 0.51}, "barrier_eV": {"PBEsol": 2.29, "RPBE": 1.98}, "top_over_the_element_eV": {"PBEsol": 2.7, "RPBE": 2.49}, "end_over_start_eV": {"PBEsol": 1.63, "RPBE": 1.36}, "log10_of_the_hop's_rate_per_s": {"100 °C": {"r²SCAN": -17.0, "PBEsol": -18.0, "RPBE": -13.9, "spread": 4.1}, "400 °C": {"r²SCAN": -3.4, "PBEsol": -4.0, "RPBE": -1.7, "spread": 2.3}}, "in_r²SCAN": {"start's_distance_from_the_void_Å": 0.3, "at_the_start": {"neighbours": {"C": {"count": 1, "shortest_Å": 2.37, "mean_Å": 2.37}, "N": {"count": 2, "shortest_Å": 2.15, "mean_Å": 2.23}, "Ta": {"count": 8, "shortest_Å": 2.49, "mean_Å": 2.81}}, "charge_e": -0.49, "volume_Å³": 16.3, "moment_μB": 0.0, "atoms_near": "N 1.90 -0.03 1.01; N -0.42 0.31 2.25; C -1.68 -0.37 -1.64; Ta 2.03 -1.02 -1.02; Ta -2.25 -1.23 0.32; Ta -1.66 1.74 -1.23; Ta 0.98 1.85 1.71; Ta 1.27 2.16 -1.41; Ta 1.09 -1.43 2.28; Ta 0.10 -0.38 -2.93; N -0.78 -2.32 1.66; C -0.19 3.03 0.17; N 0.68 -2.33 -2.05; Ta 0.05 -3.24 -0.18; C -0.20 1.94 -2.83; C -1.63 3.01 0.67; N 2.10 -2.71 0.68; C -1.88 -1.34 -2.72"}, "host_atoms_displaced_over_1_Å_at_the_start": {}, "rise_in_the_cell's_pressure_on_insertion_GPa": 1.53, "estimated_change_at_a_relaxed_volume_eV": {"solution_energy": 0.01, "barrier": -0.07}, "at_the_top": {"neighbours": {"C": {"count": 2, "shortest_Å": 2.13, "mean_Å": 2.23}, "N": {"count": 1, "shortest_Å": 2.05, "mean_Å": 2.05}, "Ta": {"count": 8, "shortest_Å": 2.46, "mean_Å": 2.94}}, "charge_e": -0.52, "volume_Å³": 17.3, "moment_μB": 0.0}, "moving_most_across_the_top": "the guest", "at_the_end": {"neighbours": {"C": {"count": 1, "shortest_Å": 2.1, "mean_Å": 2.1}, "N": {"count": 2, "shortest_Å": 1.95, "mean_Å": 2.13}, "Ta": {"count": 8, "shortest_Å": 2.48, "mean_Å": 2.89}}, "charge_e": -0.16, "volume_Å³": 15.9, "moment_μB": 0.0}, "jump_Å": 2.31, "neighbours_left_behind": 7, "other_atoms_that_moved_over_1_Å": ["Ta 1.2"], "band": [[0.0, 0.0], [0.4, 0.2], [0.6, 0.76], [1.3, 2.34], [1.8, 2.1], [2.0, 2.09], [2.1, 1.84], [2.1, 1.77], [2.3, 1.68]], "other_bands'_tops_eV": ["2.34", "3.47 (unfinished)", "3.47 (unfinished)", "3.92 (unfinished)"], "moved_with_spin": false, "rise_in_the_cell's_pressure_from_start_to_top_GPa": 1.5}}, {"cell": 3, "doubts": ["Some of these results are doubtful; see the notes after them."], "solution_energy_eV": {"r²SCAN": -0.88, "PBEsol": -1.12, "RPBE": -0.8}, "barrier_eV": {"r²SCAN": 2.49, "PBEsol": 2.24, "RPBE": 2.39}, "top_over_the_element_eV": {"r²SCAN": 1.6, "PBEsol": 1.13, "RPBE": 1.59}, "end_over_start_eV": {"r²SCAN": 1.79, "PBEsol": 1.56, "RPBE": 1.76}, "log10_of_the_hop's_rate_per_s": {"100 °C": {"r²SCAN": -20.7, "PBEsol": -17.4, "RPBE": -19.3, "spread": 3.3}, "400 °C": {"r²SCAN": -5.5, "PBEsol": -3.7, "RPBE": -4.7, "spread": 1.8}}, "host_settled_by_eV": {"r²SCAN": 0.38}, "in_r²SCAN": {"start's_distance_from_the_void_Å": 0.4, "at_the_start": {"neighbours": {"C": {"count": 3, "shortest_Å": 2.16, "mean_Å": 2.23}, "N": {"count": 1, "shortest_Å": 2.21, "mean_Å": 2.21}, "Ta": {"count": 10, "shortest_Å": 2.68, "mean_Å": 2.98}}, "charge_e": -0.18, "volume_Å³": 15.4, "moment_μB": 0.0, "atoms_near": "C -1.40 1.53 -0.59; N 2.15 -0.49 -0.09; C -0.23 -1.95 1.02; C -0.08 -0.82 -2.17; Ta 2.06 1.20 -1.23; Ta -2.12 1.07 1.38; Ta -2.23 -0.28 -1.59; Ta -0.03 -2.59 -1.05; Ta 0.98 1.68 2.12; Ta -0.27 -0.81 2.86; Ta 1.94 -2.15 1.14; Ta -0.49 1.81 -2.50; Ta -0.31 3.30 0.04; Ta -2.41 -2.16 0.88; C -0.76 -0.19 -3.34; N 2.62 2.24 0.46"}, "host_atoms_displaced_over_1_Å_at_the_start": {"N": 1}, "rise_in_the_cell's_pressure_on_insertion_GPa": 1.17, "estimated_change_at_a_relaxed_volume_eV": {"solution_energy": -0.02, "barrier": 0.02}, "at_the_top": {"neighbours": {"C": {"count": 1, "shortest_Å": 2.22, "mean_Å": 2.22}, "N": {"count": 2, "shortest_Å": 2.32, "mean_Å": 2.34}, "Ta": {"count": 8, "shortest_Å": 2.5, "mean_Å": 2.91}}, "charge_e": -0.27, "volume_Å³": 17.5, "moment_μB": 0.0, "atoms_near": "C -1.63 0.46 1.44; N 1.88 0.92 1.00; N 0.94 -1.27 -1.74; Ta -1.39 -1.78 1.09; Ta 2.62 -0.62 -0.61; Ta 0.01 1.78 2.24; Ta 1.60 -0.79 2.24; N -0.68 2.75 0.43; Ta -1.21 2.27 -1.53; Ta -2.98 0.12 -0.44; Ta 0.75 0.34 -2.99; N 2.26 1.14 -1.79; Ta 0.82 -3.02 -0.54; C -1.32 -2.94 -0.71; C -2.41 0.73 -2.39; N 0.00 -1.98 2.95; C 2.49 -2.46 0.82"}, "moving_most_across_the_top": "Ta, 2.9 Å from the guest", "at_the_end": {"neighbours": {"C": {"count": 1, "shortest_Å": 2.13, "mean_Å": 2.13}, "N": {"count": 2, "shortest_Å": 2.1, "mean_Å": 2.14}, "Ta": {"count": 8, "shortest_Å": 2.65, "mean_Å": 2.99}}, "charge_e": -0.21, "volume_Å³": 17.9, "moment_μB": 0.0}, "jump_Å": 2.7, "neighbours_left_behind": 9, "other_atoms_that_moved_over_1_Å": ["Ta 2.5"], "band": [[0.0, 0.0], [0.1, 0.21], [0.1, 0.68], [0.4, 0.98], [0.9, 1.46], [1.4, 2.09], [1.7, 2.25], [1.9, 2.37], [2.2, 2.49], [2.7, 1.72]], "other_bands'_tops_eV": ["2.64", "2.74", "3.03 (unfinished)", "3.21 (unfinished)", "3.37 (unfinished)", "3.37 (unfinished)", "3.42 (unfinished)"], "moved_with_spin": false, "rise_in_the_cell's_pressure_from_start_to_top_GPa": -0.72}, "notes_on_the_results": {"doubts": ["The host settled by 0.4 eV around this guest, so its cell is no longer quite the one that other guests met."]}}, {"cell": 3, "solution_energy_eV": {"r²SCAN": 0.89, "PBEsol": 0.51, "RPBE": 0.96}, "barrier_eV": {"r²SCAN": 1.49, "PBEsol": 1.42, "RPBE": 1.39}, "top_over_the_element_eV": {"r²SCAN": 2.39, "PBEsol": 1.93, "RPBE": 2.34}, "end_over_start_eV": {"r²SCAN": -0.92, "PBEsol": -0.85, "RPBE": -1.07}, "log10_of_the_hop's_rate_per_s": {"100 °C": {"r²SCAN": -7.3, "PBEsol": -6.3, "RPBE": -5.8, "spread": 1.5}, "400 °C": {"r²SCAN": 2.0, "PBEsol": 2.5, "RPBE": 2.8, "spread": 0.8}}, "in_r²SCAN": {"start's_distance_from_the_void_Å": 0.2, "at_the_start": {"neighbours": {"C": {"count": 1, "shortest_Å": 2.23, "mean_Å": 2.23}, "N": {"count": 3, "shortest_Å": 2.04, "mean_Å": 2.15}, "Ta": {"count": 8, "shortest_Å": 2.62, "mean_Å": 2.84}}, "charge_e": 0.16, "volume_Å³": 13.7, "moment_μB": 0.0, "atoms_near": "N -0.99 -0.69 1.64; N -1.73 1.33 -0.17; N 1.26 -1.64 0.80; C 1.57 1.10 -1.14; Ta -0.33 2.11 -1.52; Ta 0.91 -0.04 2.48; Ta -1.03 -2.48 0.49; Ta 2.73 -0.42 -0.14; Ta -0.04 -1.28 -2.54; Ta 1.52 2.27 0.79; C -1.82 -1.68 -1.49; N -0.73 0.61 -2.84; Ta -2.61 0.46 1.48; N -0.07 1.95 2.34; N 1.94 -1.58 -1.96; Ta -2.66 0.43 -1.86"}, "host_atoms_displaced_over_1_Å_at_the_start": {}, "rise_in_the_cell's_pressure_on_insertion_GPa": 0.91, "estimated_change_at_a_relaxed_volume_eV": {"solution_energy": -0.02, "barrier": 0.01}, "at_the_top": {"neighbours": {"C": {"count": 2, "shortest_Å": 2.2, "mean_Å": 2.21}, "N": {"count": 3, "shortest_Å": 2.05, "mean_Å": 2.38}, "Ta": {"count": 9, "shortest_Å": 2.49, "mean_Å": 3.03}}, "charge_e": 0.26, "volume_Å³": 13.9, "moment_μB": 0.0, "atoms_near": "N -0.75 0.82 -1.72; C 1.60 1.48 -0.30; C -1.69 -1.34 -0.49; N 1.17 -1.33 1.73; Ta 0.09 -1.34 -2.09; Ta -0.46 2.49 -0.51; N 1.97 -1.31 -1.07; Ta 2.63 -0.05 0.79; Ta -1.06 -2.08 1.50; N -1.14 -0.27 2.54; N -2.07 1.90 0.81; Ta -2.74 0.83 -0.78; Ta 1.66 -2.88 0.20; Ta 0.76 0.28 3.26; Ta 1.41 2.63 1.67; Ta 2.89 0.37 -2.06"}, "moving_most_across_the_top": "the guest", "at_the_end": {"neighbours": {"C": {"count": 1, "shortest_Å": 1.94, "mean_Å": 1.94}, "N": {"count": 2, "shortest_Å": 2.09, "mean_Å": 2.11}, "Ta": {"count": 9, "shortest_Å": 2.67, "mean_Å": 3.1}}, "charge_e": 0.04, "volume_Å³": 17.1, "moment_μB": 0.0}, "jump_Å": 2.88, "neighbours_left_behind": 9, "other_atoms_that_moved_over_1_Å": ["Ta 3.0", "N 1.2"], "band": [[0.0, 0.0], [0.2, 0.27], [0.5, 1.24], [1.0, 1.58], [1.3, 1.16], [1.3, 0.91], [1.6, 1.18], [1.9, 1.12], [2.5, 0.91], [2.9, -0.45], [2.9, -0.87]], "other_bands'_tops_eV": ["1.59", "1.63", "2.22 (unfinished)", "2.52 (unfinished)", "2.62 (unfinished)"], "moved_with_spin": false, "rise_in_the_cell's_pressure_from_start_to_top_GPa": -0.3}}], "run_times": ["a search for paths on the learned potential PET-MAD-S 1.6 (113 atoms): 3,932 s on 16 vCPUs (AMD EPYC).", "r²SCAN relaxations and elastic bands in our DFT code, for a guest in a void, 12 runs (113 atoms): 51 to 138 s each on one H200.", "searches for saddles and their ends with a learned potential, and not DFT, 8 runs (113 atoms): 52 to 180 s each on one shared H100.", "searches for lower electronic states, and single points in r²SCAN, PBEsol and RPBE, in our DFT code, 7 runs (112 to 113 atoms): 37 to 122 s each on one H200.", "r²SCAN relaxations and elastic bands in our DFT code, for a guest in a void, 8 runs (113 atoms): 43 to 112 s each on one H100.", "a search for paths on the learned potential PET-MAD-S 1.6, 2 runs (113 atoms): 1,662 to 2,216 s each on 4 vCPUs (AMD EPYC, Intel Xeon).", "searches for lower electronic states, and single points in r²SCAN, PBEsol and RPBE, in our DFT code, 4 runs (112 to 113 atoms): 44 to 120 s each on one H100.", "r²SCAN relaxation of an element's crystal in our DFT code (2 atoms): 12 s on 8 vCPUs (AMD EPYC).", "PBEsol relaxation of an element's crystal in our DFT code (2 atoms): 9 s on 8 vCPUs (AMD EPYC).", "RPBE relaxation of an element's crystal in our DFT code (2 atoms): 8 s on 8 vCPUs (AMD EPYC)."]}